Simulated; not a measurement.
{"formula": "MgAl2C2", "space_group": "P-3m1", "property": "point defect", "of": {"defect": "Si on Al's site"}, "method": {"name": "DD-RSH-CAM supercell at one k-point, with the atoms held where r²SCAN left them after a search in PBEsol, and corrected for its size", "program": "VASP 6.6.1, with our DFT code for the band gap and the permittivities, and pydefect 0.10.1 for the correction", "known_error": "Seventeen donors' levels were 0.19 eV from measured ones on average, but the six deeper than 0.1 eV were 0.4 off and the worst 1.7."}, "notes": ["Charges from +1 to −1 were calculated, in a supercell of 90 atoms whose images lie 10.1 Å apart. There, at one mean-value k-point, away from Γ, VASP relaxed twelve defect structures with PBEsol, and then, with r²SCAN, the best at each charge that the defect held. A relaxation stops, often at its first step in the second functional, once it is predicted to gain under 4 meV more in the first or 8 meV in the second, and that gain is counted. One that runs out of steps may have up to 50 meV left. The size correction (after Kumagai and Oba) uses a static permittivity of 15 to 30 by axis.", "Only the nearest neighbours are listed, so longer bonds may be left out.", "A shallow level's depth isn't the hybrid's own, since the model takes its mass and permittivity from the study in r²SCAN.", "The remaining notes are on the crystal's structure and ground state.", "The gap in r²SCAN is typically 20 to 30% too narrow, by our tests."], "structure": {"cell": {"a": 3.373, "c": 5.785}, "sites": [["Mg", "1a", 0, 0, 0], ["Al", "2d", "1/3", "2/3", 0.3506], ["C", "2d", "1/3", "2/3", 0.7296]], "relaxed_in": "r²SCAN", "starting_structure": "a measured one from the Crystallography Open Database"}, "values": {"host_band_gap_eV": 2.63, "stable_charges": [1, 0], "transition_levels": [{"charges": "+1/0", "above_valence_band_eV": 2.62, "below_conduction_band_eV": 0.01, "kind": "shallow donor"}]}, "ground_state": {"method": "r²SCAN", "program": "our DFT code", "energy_above_hull_meV_per_atom": 0, "magnetic_order": "none"}, "notes_on_the_results": {"notes": ["VASP then ran DD-RSH-CAM on two of the defect's structures and on the perfect cell, with the atoms held. Those are the states that were stable in r²SCAN or might become so, and the hybrid hasn't tested any other charge. The valence-band top is the perfect cell's highest level, moved by r²SCAN's step from its k-point to the true top, and the gap of 2.6 eV is DD-RSH-CAM's by our DFT code. DD-RSH-CAM's share of exact exchange falls from 100% at short range to 14% at long range, which is the inverse of the crystal's electronic permittivity, and is half way between at 0.4 Å.", "As the Fermi level rises through the gap, the defect's charge goes from +1 to 0. (+1/0) is shallow: no deeper state of its electron was found, and a hydrogen-like model with a calculated band mass of 0.37 free-electron masses binds it by roughly 0.014 eV. No negative state was found to be stable in the gap.", "Counting from the valence-band top, the study from r²SCAN's energies, in HSE06's gap of 2.5 eV, has (+1/0) shallow, about 0.014 eV from the conduction-band bottom by a hydrogen-like model.", "At a charge of +1, it has 4 C at 1.90 to 2.03 Å, where Al had 4 C at 2.00 to 2.19 Å."]}, "run_times": {"this_property": ["Our DFT code, r²SCAN DFPT permittivity and Born charges with their ground state (5 atoms, 196 k-points, further k-points of its own for the field's response): 12 s on 4 vCPUs (AMD EPYC).", "Our DFT code, RPA@r²SCAN dielectric matrix at one q-point with its ground state (5 atoms, 9 k-points, 512 empty bands, 150 eV screening cutoff): 4 s on 4 vCPUs (AMD EPYC).", "Our DFT code, DD-RSH-CAM single point (5 atoms, 196 k-points): 5 s on 16 vCPUs (AMD EPYC).", "Our DFT code, DD-RSH-CAM's screened stand-in single point with band energies (5 atoms, 196 k-points, bands at 3 k-points): 17 s on 16 vCPUs (AMD EPYC).", "Our DFT code, r²SCAN single point (5 atoms, 196 k-points): 5 s on 4 vCPUs (AMD EPYC).", "Our DFT code, HSE06 single point with band energies (5 atoms, 196 k-points, bands at 3 k-points): 16 s on 16 vCPUs (AMD EPYC).", "Our DFT code, r²SCAN single point with band energies (5 atoms, 375 k-points, bands at 4 k-points): 3 s on 4 vCPUs (Intel Xeon 6975P-C).", "Our DFT code, r²SCAN DFPT Γ-point phonons, permittivity and Born charges with their ground state (5 atoms, 196 k-points, further k-points of its own for the field's response): 10 s on 4 vCPUs (AMD EPYC 9R45).", "pydefect, finite-size charge corrections, 13 runs: 1 to 5 s each on 4 vCPUs (AMD EPYC), summing to 38 s.", "Its runs, timed or not, include those on the perfect crystal, and the semilocal search for the defect's structures."]}}